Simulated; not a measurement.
{"formula": "Na2CaPbF8", "space_group": "Pmmm", "property": "refractive index and optical absorption", "method": {"name": "r²SCAN by independent particles, moved to HSE06's gap, without excitons, local fields, phonons or spin–orbit coupling", "program": "dft", "known_error": "In our tests on 54 crystals with direct gaps over 1.2 eV, it missed the refractive index measured below the gap by 3% on average, while Abbe numbers were about a quarter too high, and absorption near the edge was often only half the measured."}, "notes": ["If p, d or f levels of Pb form a band edge, spin–orbit coupling mixes them, which can brighten a weak or forbidden transition, though not one that parity forbids, and can shrink the spread between polarisations.", "The onsets share the error of HSE06's gap. In our tests on 150 semiconductors to which it gave 1 to 4 eV, HSE06 missed the measured gap by 0.3 eV on average, and was up to about 1 eV too narrow in ionic ones.", "The remaining notes are on the crystal's structure and ground state.", "The gap of a halide in r²SCAN is typically 25 to 35% too narrow, by our tests."], "values": {"refractive_index_at_long_wavelengths": 1.54, "electronic_permittivity": 2.37, "refractive_index_at_589_nm": 1.56, "refractive_index_at_589_nm_by_polarisation": {"along a": 1.55, "along b": 1.54, "along c": 1.59}, "birefringence_at_long_wavelengths": 0.04, "birefringence_at_589_nm": 0.049, "abbe_number": 30, "onset_of_direct_absorption_at_1_per_μm_eV": 3.99, "onset_above_band_gap_eV": 0.87, "onset_of_direct_absorption_at_10_per_μm_eV": 4.4, "direct_absorption_at_589_nm_per_μm": 0, "efficiency_of_an_ideal_solar_cell_0.5_μm_thick_by_direct_absorption_percent": 0.1}, "structure": {"cell": {"a": 3.785, "b": 5.465, "c": 7.589}, "sites": [["Na", "2q", 0, 0, 0.2343], ["Ca", "1f", 0.5, 0.5, 0], ["Pb", "1h", 0.5, 0.5, 0.5], ["F", "2m", 0, 0.2586, 0], ["F", "2n", 0, 0.2753, 0.5], ["F", "4v", 0.5, 0.2672, 0.2758]], "relaxed_in": "r²SCAN", "starting_structure": "a calculated one from the Alexandria database"}, "ground_state": {"method": "r²SCAN", "program": "dft", "energy_above_hull_meV_per_atom": 47, "magnetic_order": "none"}, "notes_on_the_results": {"notes": ["Every transition is moved up by 1.29 eV, which makes the least direct gap 3.11 eV, as in HSE06. That is also its band gap.", "The transition across r²SCAN's least direct gap, at Γ, is forbidden or nearly so: its Kane energy 2|p|²/m is under 0.01 eV. The first transition at that point whose mean Kane energy is 1 eV or more lies 2.13 eV higher.", "Direct absorption that is under 1 per μm, but can still matter in a thick piece, begins at the least direct gap of 3.11 eV.", "Some polarisation reaches 1 per μm at 3.96 eV, and at 4.27 eV all of them do, a spread of 0.31 eV. By axis, it is first reached at 3.96 eV along a, 4.27 eV along b and 4.07 eV along c.", "Up to 10 eV, the mean ε₂, smoothed by 0.1 eV, has peaks of 0.73 at 4.4 eV, 1.5 at 5.7 eV, 2.5 at 8.3 eV and 0.58 at 9.1 eV.", "Sunlight (AM1.5G) offers 1.3 mA/cm² above the band gap of 3.11 eV, of which a film 500 nm thick on a mirror, with no reflection at its front, absorbs 0.1. With only the radiative loss of a perfect absorber with that gap, a film's efficiency would be 0.1%."]}, "run_times": {"this_property": ["HSE06 single point with band energies (12 atoms, 72 k-points, bands at 1 k-point): 13 s on 16 vCPUs (Intel Xeon).", "r²SCAN single point with independent-particle optics (12 atoms, 108 k-points, 89 bands, k·p interpolation between the k-points): 59 s on 4 vCPUs (Intel Xeon).", "r²SCAN single point with independent-particle optics (12 atoms, 108 k-points, 1 k-point for the optics, 23 empty bands): 20 s on 4 vCPUs (Intel Xeon).", "Together these used 8.7 vCPU-minutes."]}}